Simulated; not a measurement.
{"formula": "Cu3FeSe4", "space_group": "P-43m", "property": "magnetic moments under pressure", "method": {"name": "r²SCAN, from cells of slightly less and more volume with the shape and atoms relaxed, at 0 K", "program": "dft", "known_error": "In our tests of r²SCAN on three strongly magnetic metals, the net moment's fall with pressure was within 12% of the measured one in two of them, but three times too small in YFe₂, and in 29 crystals whose d ln m/d ln V was 1 or more, another meta-GGA found no magnetic order in half, and typically differed by a factor of two in the rest."}, "notes": ["The remaining notes are on the crystal's structure and ground state.", "Without a U, r²SCAN can turn an insulating sulfide or selenide with moments into a metal, as r²SCAN did GaV₄S₈ in our tests, though most such metals had no gap in HSE06 either.", "r²SCAN can give a metal moments that are too large, or that the real one lacks, and can choose the wrong order."], "caution": "The crystal's structure or ground state is in some doubt; see the notes after the results.", "structure": {"cell": {"a": 5.528}, "sites": [["Cu", "3c", 0, 0.5, 0.5], ["Fe", "1b", 0.5, 0.5, 0.5], ["Se", "4e", 0.2513, 0.2513, 0.2513]], "relaxed_in": "r²SCAN", "starting_structure": "a calculated one, made by putting other elements into a structure from the Materials Project or the Crystallography Open Database and relaxing it with the learned potential PET-OMat"}, "values": {"log_moment_slope_with_log_volume": 0.05, "hydrostatic_bulk_modulus_GPa": 33.5}, "ground_state": {"method": "r²SCAN", "program": "dft", "energy_above_hull_meV_per_atom": 3, "magnetic_order": "ferromagnetic"}, "notes_on_the_results": {"notes": ["With 2% less and more volume (steps of 0.02 in ln V), and the shape and atoms relaxed, in the same magnetic order, the pressure changes by +0.70 and −0.64 GPa, which is a bulk modulus of 33.5 GPa.", "The integral of the spin density's size, which is 0.48 μB per atom, changes by −0.11% when squeezed and by +0.09% when stretched, so d ln m/d ln V is 0.05. The net moment doesn't change.", "The remaining notes are on the crystal's structure and ground state.", "The Fe ions lie on a symmetry axis and, by a rough count from the net moment, may have their d level partly filled. Uniform strains that split it led to no clearly lower state, but no run started from a Jahn–Teller distortion that alternates from ion to ion. So r²SCAN could have missed a gap that needs such a distortion, or an order of the orbitals or charges."]}, "run_times": {"this_property": ["r²SCAN relaxation in a fixed cell, 3 runs (8 atoms, 9×9×9 k-mesh, spin-polarised): from 14 s (3 steps) to 23 s (2 steps) on 16 vCPUs, summing to 53 s."]}}